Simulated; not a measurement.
{"formula": "GdYS2F2", "space_group": "P4mm", "property": "band gap", "method": {"name": "HSE06, without phonons or spin–orbit coupling", "program": "dft", "known_error": "In our tests on 150 semiconductors to which it gave 1 to 4 eV, HSE06 missed the measured gap by 0.3 eV on average, and was up to about 1 eV too narrow in ionic ones."}, "notes": ["Whether the gap is direct is judged in the zone of the magnetic cell, which is twice as large as the crystal's primitive cell and folds its bands.", "HSE06 with spin–orbit coupling isn't set up here for magnets.", "The remaining notes are on the crystal's structure and ground state.", "r²SCAN can choose the wrong magnetic order, or give one to a crystal that really has none."], "structure": {"cell": {"a": 3.806, "c": 6.841}, "sites": [["Gd", "1a", 0, 0, 0], ["Y", "1b", 0.5, 0.5, 0.4557], ["S", "1a", 0, 0, 0.5811], ["S", "1b", 0.5, 0.5, 0.8731], ["F", "2c", 0.5, 0, 0.2311]], "relaxed_in": "r²SCAN", "starting_structure": "a calculated one from the Open Quantum Materials Database"}, "values": {"band_gap_eV": 2.25, "gap_type": "direct", "least_direct_gap_eV": 2.25, "band_gap_with_spin_orbit_eV": null}, "ground_state": {"method": "r²SCAN", "program": "dft", "energy_above_hull_meV_per_atom": 2, "band_gap_eV": 1.75, "magnetic_order": "antiferromagnetic"}, "run_times": {"this_property": ["HSE06 single point with band energies (12 atoms, 32 k-points, bands at 1 k-point, spin-polarised): 30 s on 16 vCPUs (Intel Xeon).", "PBEsol+U single point (12 atoms, 16 k-points, spin-polarised): 10 s on 4 vCPUs (Intel Xeon).", "HSE06 single point (12 atoms, 32 k-points, spin-polarised): 30 s on 16 vCPUs (Intel Xeon).", "Together these used 17 vCPU-minutes."]}}